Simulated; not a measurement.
{"formula": "Ta4GeB", "space_group": "P4/mcc", "property": "electric field gradients and quadrupole couplings", "method": {"name": "r²SCAN", "program": "dft", "known_error": "In our tests on 74 crystals, 83 quadrupole couplings of various elements lay typically 10% from the measured ones, and within 25% four times in five, though small ones can be far off."}, "notes": ["The gradients are for atoms at rest. Vzz is the tensor's principal value of largest size. A coupling is the size of eQVzz/h, for the isotope's tabulated quadrupole moment Q (Stone, IAEA, INDC(NDS)-0833, 2021).", "Spin–orbit coupling is left out, which can move the gradients at and beside Ta. In our tests it moved some heavy elements' by next to nothing, and Bi's in Bi₂Se₃ by over half."], "caution": "Some of these results are doubtful; see the notes after them.", "structure": {"cell": {"a": 6.006, "c": 5.033}, "sites": [["Ta", "8m", 0.1838, 0.3568, 0], ["Ge", "2a", 0, 0, 0.25], ["B", "2c", 0.5, 0.5, 0.25]], "relaxed_in": "r²SCAN", "starting_structure": "a calculated one from the Alexandria database"}, "values": {"sites": {"Ta": {"Vzz_1e21_V_per_m2": 10.5, "asymmetry": 0.18, "isotope": "181Ta", "quadrupole_coupling_size_MHz": 804, "highest_NQR_line_MHz": 172}, "Ge": {"Vzz_1e21_V_per_m2": 12.0, "asymmetry": 0.0, "isotope": "73Ge", "quadrupole_coupling_size_MHz": 57.0, "highest_NQR_line_MHz": 9.5}, "B": {"Vzz_1e21_V_per_m2": 1.16, "asymmetry": 0.0, "Vzz_axis": "along c (towards a neighbouring B)", "isotope": "11B", "quadrupole_coupling_size_MHz": 1.14, "highest_NQR_line_MHz": 0.571}}}, "ground_state": {"method": "r²SCAN", "program": "dft", "energy_above_hull_meV_per_atom": 25, "magnetic_order": "none"}, "notes_on_the_results": {"notes": ["By Löwdin's projections, B's p orbital along the axis of Vzz holds 0.75 electrons, and the two across it 0.99 each on average. These counts move charge from anions to cations, so they compare only between sites with like neighbours, and to about 0.03 electron. In our tests such counts followed large changes of a gradient, but not always those of about 10%.", "At Ta and Ge, a coarser mesh of k-points may change the gradient by up to a quarter, or by 0.04 × 10²¹ V/m² where it is small."]}, "run_times": {"this_property": ["r²SCAN single point with electric field gradients (12 atoms, 1,024 k-points): 9 s on 16 vCPUs (AMD EPYC).", "r²SCAN single point with electric field gradients (12 atoms, 448 k-points): 16 s on 4 vCPUs (AMD EPYC).", "r²SCAN single point (12 atoms, 448 k-points): 28 s on 4 vCPUs (AMD EPYC).", "Together these used 5.3 vCPU-minutes."]}}